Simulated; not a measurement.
{"formula": "Cu3SnO4", "space_group": "I-42m", "property": "Mössbauer parameters", "of": {"nucleus": "119Sn"}, "method": {"name": "r²SCAN", "program": "dft", "known_error": "In our tests its isomer shifts missed 27 measured ones by 0.12 mm/s on average, and its splittings were typically a quarter off, and too large for tin(II)."}, "notes": ["The parameters are for atoms at rest. Velocities are for the γ ray of 23.87 keV. They are calculated without the U, on the structure and in the magnetic order that r²SCAN+U gave. The splitting has the sign of eQVzz, for the excited level's tabulated quadrupole moment Q of −132 mb (Stone, IAEA, INDC(NDS)-0833, 2021).", "The hyperfine field rests on the calculated magnetic order, leaves out its orbital and dipolar parts, and isn't given as a value. At Sb in Pd₂MnSb it was 15% too large (Phys. Rev. C 13, OSTI 7362589).", "The isomer shift is against CaSnO₃ or SnO₂, from the density at the nucleus by a straight line that is fitted to the measured shifts of 27 sites. How well it ranks similar crystals hasn't been tested.", "Spin–orbit coupling is left out, which can move the gradients at and beside Sn. In our tests it moved some heavy elements' by next to nothing, and Bi's in Bi₂Se₃ by over half.", "The gradients are those of the magnetic state, whose order, uneven filling of the orbitals or slight distortion can give a site a gradient or an asymmetry that the structure's symmetry forbids.", "The remaining notes are on the crystal's structure and ground state.", "r²SCAN+U can choose the wrong magnetic order, or give one to a crystal that really has none."], "caution": "The crystal's structure or ground state is in some doubt; see the notes after the results.", "values": {"sites": {"Sn": {"isomer_shift_mm_per_s": 0.77, "quadrupole_splitting_mm_per_s": -0.5, "Vzz_1e21_V_per_m2": 5.98, "asymmetry": 0, "Vzz_axis": "along c", "contact_hyperfine_field_T": null}}}, "structure": {"cell": {"a": 4.77, "c": 8.992}, "sites": [["Cu", "2a", 0, 0, 0], ["Cu", "4d", 0, 0.5, 0.25], ["Sn", "2b", 0, 0, 0.5], ["O", "8i", 0.2522, 0.2522, 0.1164]], "relaxed_in": "r²SCAN+U (U = 3 eV on Cu)", "starting_structure": "a guess, made by putting other elements into a known structure and scaling its cell"}, "ground_state": {"method": "r²SCAN+U", "program": "dft", "energy_above_hull_meV_per_atom": 272, "magnetic_order": "ferromagnetic", "kind_of_order_is_decided_in_this_method": false}, "notes_on_the_results": {"notes": ["At Sn the calculation gives a contact hyperfine field of −14.9 T, counted as positive along the crystal's net spin moment.", "By Löwdin's projections, Sn's valence shell holds 0.93 s and 1.56 p electrons, of which the p orbital along the axis of Vzz holds 0.51 electrons, and the two across it 0.52 each on average. These counts move charge from anions to cations, so they compare only between sites with like neighbours, and to about 0.03 electron. In our tests an imbalance of under 0.2 electron followed the gradient poorly. In a few test crystals an s electron was worth about +3.6 mm/s of shift, and a p electron −0.4.", "The remaining notes are on the crystal's structure and ground state.", "The magnetic order is undecided, since the lowest states are too close to rank with confidence.", "The electrons with a U may settle in several states, and this is the lowest that a search found in this cell.", "The crystal comes out as a metal with its U, which suits insulators: a U favours moments, and an order of charges or orbitals that would open a gap can be missed."]}, "run_times": {"this_property": ["r²SCAN single point, 3 runs (8 atoms, spin-polarised): from 18 s (5×5×5 k-mesh) to 74 s (864 k-points) on 4 vCPUs (AMD EPYC), summing to 2.7 min.", "r²SCAN single point with electric field gradients, 2 runs (8 atoms, spin-polarised): 34 s (2,025 k-points) and 66 s (3,888 k-points) on 16 vCPUs (AMD EPYC).", "Together these used 37 vCPU-minutes."]}}